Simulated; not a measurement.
{"formula": "Ag2PtBr8", "space_group": "C2/m", "property": "spin–orbit splittings at the band edges", "method": {"name": "r²SCAN with spin–orbit coupling", "program": "dft", "known_error": "In our tests on 11 semiconductors with no atom heavier than tellurium, r²SCAN's split-off energies were typically 5% under the measured ones (in Carrier and Wei, arXiv:cond-mat/0403409), while its gaps are usually too narrow, and its spin splittings have had only one test against measurement (Sakano et al., arXiv:1205.3005)."}, "notes": ["The bands, and so the gap, were made self-consistent with spin–orbit coupling, with no atom moved.", "The crystal has an inversion, which with time reversal keeps every level twofold, so no band's spins are split.", "Coordinates of k are in the reciprocal axes of the conventional cell.", "The remaining notes are on the crystal's structure and ground state.", "r²SCAN+rVV10 puts Cu's and Ag's filled d levels too high, so such a compound's gap is typically 1 to 2 eV too narrow, and can close."], "values": {"r²SCAN_gap_without_the_coupling_eV": 1.1, "r²SCAN_gap_with_the_coupling_eV": 1.07, "valence_top_at": "zone-boundary point k = (0, 0, 0.5)", "conduction_bottom_at": "near k = (0.88, 0, −0.22)", "valence_spin_splitting_meV": 0, "valence_spin_splitting_coefficient_α_eV_Å": 0, "conduction_spin_splitting_meV": 0, "conduction_spin_splitting_coefficient_α_eV_Å": 0}, "structure": {"cell": {"a": 10.833, "b": 9.97, "c": 6.884, "beta": 113.22}, "sites": [["Ag", "4i", 0.1465, 0, 0.5707], ["Pt", "2a", 0, 0, 0], ["Br", "4i", 0.2353, 0, 0.2726], ["Br", "4i", 0.4042, 0, 0.8317], ["Br", "8j", 0.0656, 0.1763, 0.8041]], "relaxed_in": "r²SCAN+rVV10", "starting_structure": "a calculated one from the Alexandria database"}, "ground_state": {"method": "r²SCAN+rVV10", "program": "dft", "energy_above_hull_meV_per_atom": 77, "magnetic_order": "none"}, "notes_on_the_results": {"notes": ["Without the coupling, neither edge is a threefold level that lies clear of the other bands, so no split-off energy is given."]}, "run_times": {"this_property": ["r²SCAN single point, 2 runs (11 atoms): 16 s (36 k-points) and 24 s (120 k-points) on 4 vCPUs (Intel Xeon).", "r²SCAN single point with band energies, 2 runs (11 atoms, 36 k-points): 13 s (bands at 81 k-points) and 16 s (bands at 66 k-points) on 16 vCPUs (Intel Xeon).", "r²SCAN single point with band energies (11 atoms, 36 k-points, bands at 45 k-points): 34 s on 4 vCPUs (Intel Xeon).", "r²SCAN+SOC single point with band energies (11 atoms, 36 k-points, with a search for the band edges over many further k-points): 12 s on 16 vCPUs (AMD EPYC).", "Together these used 16 vCPU-minutes."]}}